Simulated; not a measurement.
{"formula": "LiPbPO4", "space_group": "Pna2_1", "property": "effective masses", "method": {"name": "r²SCAN without spin–orbit coupling or phonons, as the bare bands' conductivity masses, averaged over each edge's carriers at 300 K", "program": "The DFT code and BoltzTraP2 26.3.1"}, "notes": ["A carrier's mass is the harmonic mean over directions.", "The distance to the next band is the least at one k-point, among the states within 0.1 eV of the edge.", "Spin–orbit coupling on its heavy atoms can change the masses markedly.", "Values are capped at 50 mₑ. A heavier mass is only rough, and the interpolation's noise can make it far too light.", "Coordinates of k are in the reciprocal axes of the conventional cell.", "The remaining notes are on the crystal's structure and ground state.", "The gap in r²SCAN is typically 20 to 30% too narrow, by our tests.", "With spin–orbit coupling a gap in r²SCAN is usually too narrow, so it needn't be nearer the real one than the gap without."], "caution": "Some of these results are doubtful; see the notes after them.", "values": {"electron_mass_mₑ": 0.89, "electron_masses_by_direction_mₑ": {"along c": 0.49, "along a": 0.74, "along b": "over 50"}, "electron_density_of_states_mass_mₑ": 1.8, "effective_density_of_conduction_states_at_300_K_per_cm3": 6.2e+19, "conduction_bottom_at": "zone-boundary point k = (0, 0.5, 0.5)", "distance_to_the_next_conduction_band_eV": 0.0, "hole_mass_mₑ": 5.1, "hole_masses_by_direction_mₑ": {"along a": 2.8, "along c": 4.7, "along b": "over 50"}, "hole_density_of_states_mass_mₑ": 6.1, "effective_density_of_valence_states_at_300_K_per_cm3": 3.8e+20, "valence_top_at": "zone-boundary point k = (0.5, 0, 0)", "distance_to_the_next_valence_band_eV": 0.0}, "structure": {"cell": {"a": 8.004, "b": 18.625, "c": 4.949}, "sites": [["Li", "4a", 0.01, 0.0567, 0.0025], ["Li", "4a", 0.1773, 0.6518, 0.5], ["Pb", "4a", 0.0306, 0.2281, 0.5367], ["Pb", "4a", 0.1752, 0.4463, 0.5552], ["P", "4a", 0.2111, 0.3205, 0.996], ["P", "4a", 0.2332, 0.0712, 0.4996], ["O", "4a", 0.053, 0.3529, 0.8617], ["O", "4a", 0.0845, 0.0328, 0.367], ["O", "4a", 0.1066, 0.5269, 0.9269], ["O", "4a", 0.1365, 0.8656, 0.4184], ["O", "4a", 0.1909, 0.3174, 0.3057], ["O", "4a", 0.2147, 0.0745, 0.8078], ["O", "4a", 0.2302, 0.243, 0.8833], ["O", "4a", 0.248, 0.6478, 0.8824]], "relaxed_in": "r²SCAN", "starting_structure": "a measured one from the Crystallography Open Database"}, "ground_state": {"method": "r²SCAN", "program": "dft", "energy_above_hull_meV_per_atom": 0, "magnetic_order": "none"}, "notes_on_the_results": {"notes": ["Electrons, whose edge lies at the zone-boundary point k = (0, 0.5, 0.5): 0.49 mₑ along c, 0.74 along a and 74 along b, with a harmonic mean of 0.89. Their density-of-states mass, with all bands and valleys, is 1.83 mₑ. Two bands meet at the edge, to within 5 meV.", "Holes, whose edge lies at the zone-boundary point k = (0.5, 0, 0): 2.76 mₑ along a, 4.69 along c and 72 along b, with a harmonic mean of 5.09. Their density-of-states mass, with all bands and valleys, is 6.11 mₑ. Two bands meet at the edge, to within 5 meV.", "The remaining notes are on the crystal's structure and ground state.", "The ground state's band edges weren't searched for again with spin–orbit coupling, so its gap with that may be too wide."], "on_the_method": {"known_error": "We have no test on bands as narrow as its holes', whose masses depend strongly on the functional, and whose real carriers often hop as small polarons."}}, "run_times": {"this_property": ["r²SCAN single point with band energies, 7 runs (56 atoms, 18 k-points): from 10 s (bands at 1 k-point) to 5.3 min (bands at 320 k-points) on 16 vCPUs (AMD EPYC), summing to 14 min.", "BoltzTraP2, band interpolation and Boltzmann transport (56 atoms, 10 bands, 305 irreducible k-points): 8 s on 4 vCPUs (AMD EPYC).", "Together these used 3.7 vCPU-hours."]}}